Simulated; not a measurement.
{"formula": "Ga4Se3S", "space_group": "P6_3mc", "property": "effective masses", "method": {"name": "r²SCAN+rVV10 without spin–orbit coupling or phonons, as the bare bands' conductivity masses, averaged over each edge's carriers at 300 K", "program": "The DFT code and BoltzTraP2 26.3.1", "known_error": "In our tests against HSE06 with spin–orbit coupling, r²SCAN's mean masses were 8% off for the electrons of 12 semiconductors and 13% off for the holes of nine, which were mostly too light."}, "notes": ["A carrier's mass is the harmonic mean over directions.", "The distance to the next band is the least at one k-point, among the states within 0.1 eV of the edge.", "The remaining notes are on the crystal's structure and ground state.", "The gap in r²SCAN+rVV10 is typically 20 to 30% too narrow, by our tests."], "structure": {"cell": {"a": 3.712, "c": 31.907}, "sites": [["Ga", "2a", 0, 0, 0], ["Ga", "2a", 0, 0, 0.0763], ["Ga", "2b", "1/3", "2/3", 0.2467], ["Ga", "2b", "1/3", "2/3", 0.3228], ["Se", "2a", 0, 0, 0.2098], ["Se", "2a", 0, 0, 0.3597], ["Se", "2b", "1/3", "2/3", 0.9632], ["S", "2b", "1/3", "2/3", 0.108]], "relaxed_in": "r²SCAN+rVV10", "starting_structure": "a calculated one, made by putting other elements into a structure from the Materials Project or the Crystallography Open Database and relaxing it with the learned potential PET-OMat"}, "values": {"electron_mass_mₑ": 0.42, "electron_masses_by_direction_mₑ": {"in the ab plane": 0.39, "along c": 0.51}, "electron_density_of_states_mass_mₑ": 1.2, "effective_density_of_conduction_states_at_300_K_per_cm3": 3.5e+19, "conduction_bottom_at": "M", "distance_to_the_next_conduction_band_eV": 0.0, "hole_mass_mₑ": 0.43, "hole_masses_by_direction_mₑ": {"in the ab plane": 1.9, "along c": 0.17}, "hole_density_of_states_mass_mₑ": 0.89, "effective_density_of_valence_states_at_300_K_per_cm3": 2.1e+19, "valence_top_at": "Γ", "distance_to_the_next_valence_band_eV": 0.31}, "ground_state": {"method": "r²SCAN+rVV10", "program": "dft", "energy_above_hull_meV_per_atom": 8, "magnetic_order": "none"}, "notes_on_the_results": {"notes": ["The conduction band comes within 0.02 eV of its bottom at Γ too."]}, "run_times": {"this_property": ["r²SCAN+rVV10 single point with band energies, 6 runs (16 atoms, 36 k-points): from 18 s (bands at 32 k-points) to 79 s (bands at 320 k-points) on 16 vCPUs (AMD EPYC), summing to 4.7 min.", "BoltzTraP2, band interpolation and Boltzmann transport (16 atoms, 8 bands, 415 irreducible k-points): 40 s on 4 vCPUs (AMD EPYC).", "Together these used 78 vCPU-minutes."]}}